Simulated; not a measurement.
{"subject": "Diffusion of one Al adatom on Cu(110) under 3% of biaxial compression", "series": ["Adatoms on Cu(110) under 3% of biaxial compression, in which the adatom changes", "Al adatoms on Cu(110), under strain, in which the biaxial strain changes"], "substrate": "The cell has Cu₈₄ and one adatom, in 9.77 × 10.36 Å at 90°, and is 23.1 Å high. It was cut from the fcc crystal (a = 3.561 Å in r²SCAN+rVV10), with close-packed rows along x, and its lowest 36 atoms are held. The clean slab was relaxed in each semilocal method, also from one random shake, which found nothing lower by over 0.02 eV. No other reconstruction was tried, whatever the real face does.", "method": {"r²SCAN+rVV10": "Plane-wave PAW in the DFT code, with a cutoff of 450 eV (the middle of a smooth one), 3 × 3 k-points centred on Γ, Gaussian smearing of 0.15 eV extrapolated to zero, and a dipole correction. Sites and saddles were run without spin, unless a test of each found a lower magnetic state. Each site and saddle is converged to 0.03 eV/Å on DFT's own forces, and each saddle's DFT curvature along its path is negative or nearly zero, unless a doubt says otherwise. Forces had an SCF tolerance of 1e-6 eV an atom, which is looser than the default. Each energy had the default, and the program's search for lower electronic states.", "PBEsol": "Converged in the same way at its own lattice constant (+0.1%), with a cutoff of 420 eV. Its points began at r²SCAN+rVV10's, and it had no search of its own for other sites or paths.", "RPBE": "Converged in the same way at its own lattice constant (+3.2%), with a cutoff of 420 eV. r²SCAN+rVV10's points didn't give its barriers, so it had a search of its own, from those paths.", "search": "The learned potential PET-MAD-S v1.6.0 and then PET-OMAD-S v1.0.0, corrected to this case's 17 r²SCAN+rVV10 points, proposed the structures. From 6 unlike places it found 2 sites and traced 2 paths between sites, and 3 exchanges with one surface atom, of which DFT followed the lowest if it came within about 0.6 eV of the hops. Every energy here is DFT's, but which sites a saddle joins, and the stability of each point in other directions, rest on that corrected potential.", "left_out": "The energies have no zero-point or thermal part, and no spin–orbit coupling. The cell is neutral, and the surface has no defects but those named."}, "known_errors": ["No measurement on a strained, capped, alloyed or partly covered metal was compared. Against 87 measured barriers on flat faces, mostly of metals, r²SCAN+rVV10's median error is 26% (0.08 eV), more often too high than too low, which misses our mark of 20%. Between cases that share an adatom or a substrate and differ by over 0.1 eV, it has the right order in 169 of 186 pairs, with a mean error of 47% of the mean difference. The measurements have errors too, and those of different laboratories sometimes differ severalfold. On the 67 that all three have, the median errors are 25% in r²SCAN+rVV10, 26% in PBEsol and 19% in RPBE.", "Against 26 measured adsorption energies of metal atoms, nearly all on metals, r²SCAN+rVV10's median error is 26% (0.53 eV; always guessing the measured median gives 15%), and it binds too strongly in 21. That misses our mark of 10%.", "A harder search from other starts, begun on another potential, was made for 24 random cases of this sort. It changed none of 31 barriers by over 0.03 eV, and 2 more had a value in only one of the searches. Rearranged structures are only met by chance, and it met one over 0.1 eV below the usual search's lowest in 1 of those cases. In one its lowest site was 1.6 eV (20%) higher.", "In 15 random cases on flat metals, two more layers with a finer k-mesh and more vacuum changed barriers by a mean of 0.01 eV (2% of their mean size) and at most 0.03 eV, and adsorption energies by a mean of 0.04 eV (1% or less of their mean size) and at most 0.14 eV. In 1 case the larger cell gave no barrier. In one more the two cells' lowest sites were unlike structures, 2.8 eV apart.", "In 11 random cases on flat metals, a wider cell changed barriers by a mean of 0.01 eV (3% of their mean size) and at most 0.07 eV, and adsorption energies by a mean of 0.04 eV (1% of their mean size) and at most 0.11 eV. In one more the two cells' lowest sites were unlike structures, 1.1 eV apart."], "meanings": "An adsorption energy is from the clean slab and the free atom, and is negative where the atom binds. A barrier for hopping is the highest saddle on the lowest route that was found from the adatom's lowest site to a copy of it, less that site's energy. A structure counts as rearranged, and not as a site, if an atom of the slab has left its place, or if the adatom lies over 2 Å below where it would touch the slab from above (by covalent radii). In an exchange the adatom takes a surface atom's place, and that atom becomes the adatom. Its barrier also counts from the lowest site.", "doubts": ["Some of these results are doubtful; see the notes after them."], "energies_eV": {"barrier for hopping, in the easiest direction": {"r²SCAN+rVV10": 0.148, "PBEsol": 0.15}, "barrier for hopping, in any other direction": {"r²SCAN+rVV10": 1.24, "PBEsol": 1.241, "RPBE": 1.07}, "barrier for exchange with a surface atom": {"r²SCAN+rVV10": 0.148, "PBEsol": 0.15, "RPBE": 0.102}, "adsorption energy": {"r²SCAN+rVV10": -4.165, "PBEsol": -4.23, "RPBE": -3.4}}, "not_found": ["The barrier for hopping in the easiest direction isn't given in RPBE, as RPBE's lowest route misses r²SCAN+rVV10's saddle, though it converged that at 0.10 eV. That route's top lies 0.22 eV above the site."], "agreement_between_methods": ["The barrier for hopping spans 0.002 eV among these 2 methods, or 1% of their mean size.", "The adsorption energy spans 0.830 eV among these 3 methods, or 21% of their mean size.", "Of the easiest hop and exchange, the two lie within 0.02 eV in r²SCAN+rVV10 and PBEsol.", "They agree on the sign of each energy that more than one of them gives."], "rates_per_second": {"about": "At 25, 100, 250 and 400 °C, for crossing one copy of that saddle from the site that its barrier counts from, by transition-state theory with no tunnelling or recrossing. Every method takes r²SCAN+rVV10's prefactors, which treat the adatom alone, on a held slab, as a quantum harmonic oscillator. The prefactors haven't been checked against measurements, and an error of 0.1 eV in a barrier changes a rate 49-fold at 25 °C and 5.6-fold at 400 °C.", "hopping, in the easiest direction": {"prefactor": "7.9e12, 7.8e12, 7.6e12, 7.6e12 (assumed to be that for hopping in any other direction, so these rates may be tenfold off or more)", "note": "The barrier is under 3 kT from 400 °C in r²SCAN+rVV10 and PBEsol. The motion is then no longer by separate hops, and the rate is only a scale.", "r²SCAN+rVV10": "2.5e10, 7.8e10, 2.9e11, 5.9e11", "PBEsol": "2.3e10, 7.3e10, 2.7e11, 5.7e11", "fastest_over_slowest": "1.1, 1.1, 1, 1"}, "hopping, in any other direction": {"prefactor": "7.9e12, 7.8e12, 7.6e12, 7.6e12 (from vibrations of 4.4, 7.4 and 7.6 THz at the site, and 4.2 and 7.8 THz across the saddle)", "r²SCAN+rVV10": "8.7e-9, 1.4e-4, 8.6e0, 3.9e3", "PBEsol": "8.3e-9, 1.3e-4, 8.5e0, 3.9e3", "RPBE": "6.5e-6, 2.7e-2, 3.8e2, 7.4e4", "fastest_over_slowest": "7.8e2, 2.0e2, 44, 19"}, "exchange with a surface atom": {"prefactor": "7.9e12, 7.8e12, 7.6e12, 7.6e12 (assumed to be that for hopping in any other direction, so these rates may be tenfold off or more)", "note": "The barrier is under 3 kT from 250 °C in RPBE, and from 400 °C in r²SCAN+rVV10 and PBEsol. The motion is then no longer by separate hops, and the rate is only a scale.", "r²SCAN+rVV10": "2.5e10, 7.8e10, 2.9e11, 5.9e11", "PBEsol": "2.3e10, 7.3e10, 2.7e11, 5.7e11", "RPBE": "1.5e11, 3.3e11, 7.9e11, 1.3e12", "fastest_over_slowest": "6.5, 4.4, 2.9, 2.3"}}, "routes_in_r²SCAN+rVV10": {"barrier for hopping, in the easiest direction": "The route runs along the close-packed rows. On the corrected potential the route has 2 moves, of 1.4 and 1.4 Å, and advances by (-2.4, 0.0) Å.", "barrier for hopping, in any other direction": "The route runs across the close-packed rows. On the corrected potential the route has 3 moves, of 1.4, 2.4 and 1.4 Å, and advances by (0.0, -3.5) Å.", "barrier for exchange with a surface atom": "On the corrected potential the Cu atom that is pushed out ends 4.3 Å from where the adatom was, across the close-packed rows."}, "sites_and_saddles_in_r²SCAN+rVV10": {"lowest site": {"place": "a hollow of the trough", "nearest_neighbours_A": "4 Cu at 2.46, 1 Cu at 2.47", "height_over_the_clean_slab's_outermost_atom_A": 1.21, "most_displaced_atom_of_the_slab": "Cu, by 0.10 Å", "adatom's_Bader_charge_e": 1.07, "adatom's_Hirshfeld_moment_muB": 0.0, "change_in_the_work_function_eV": 0.11, "atoms_around_the_adatom_A": "Al 0.00 0.00 0.00; Cu -1.22 1.80 -1.15; Cu 1.22 1.80 -1.15; Cu 1.22 -1.80 -1.15; Cu -1.22 -1.80 -1.15; Cu 0.00 0.00 -2.47; Cu 2.43 0.00 -2.36; Cu -2.43 0.00 -2.36"}, "saddle of the hop in the easiest direction": {"energy_over_the_lowest_site_eV": 0.148, "nearest_neighbours_A": "1 Cu at 2.36, 1 Cu at 2.37, 1 Cu at 2.44, 1 Cu at 2.54, 1 Cu at 2.75, 1 Cu at 2.77", "height_over_the_clean_slab's_outermost_atom_A": 1.05, "most_displaced_atom_of_the_slab": "Cu, by 0.81 Å", "adatom's_Bader_charge_e": 1.16, "adatom's_Hirshfeld_moment_muB": 0.0, "change_in_the_work_function_eV": 0.13, "adatom's_rough_share_of_the_motion_along_the_path": 0.39, "atoms_around_the_adatom_A": "Al 0.00 0.00 0.00; Cu -0.59 2.20 -0.61; Cu -0.60 -2.06 -0.99; Cu 0.66 -0.20 -2.35; Cu 1.77 1.54 -0.98; Cu -1.75 -0.15 -2.12; Cu 1.81 -1.86 -0.98; Cu -2.97 1.59 -0.97; Cu -3.02 -1.94 -1.01; Cu 3.09 -0.18 -2.23; Cu -0.57 1.52 -3.56; Cu 0.66 3.27 -2.33; Cu -0.58 -1.93 -3.55"}, "saddle of the hop in another direction": {"energy_over_the_lowest_site_eV": 1.24, "place": "a short bridge, on a row", "nearest_neighbours_A": "1 Cu at 2.34, 1 Cu at 2.35", "height_over_the_clean_slab's_outermost_atom_A": 1.98, "most_displaced_atom_of_the_slab": "Cu, by 0.03 Å", "adatom's_Bader_charge_e": 0.78, "adatom's_Hirshfeld_moment_muB": 0.0, "change_in_the_work_function_eV": -0.15, "adatom's_rough_share_of_the_motion_along_the_path": 0.98, "atoms_around_the_adatom_A": "Al 0.00 0.00 0.00; Cu 1.24 0.00 -1.99; Cu -1.24 0.00 -1.99; Cu 0.00 -1.73 -3.20; Cu 0.00 1.74 -3.20; Cu 1.22 -3.44 -1.97; Cu -1.22 -3.44 -1.97; Cu 3.66 0.00 -1.95; Cu -3.66 0.00 -1.95; Cu 1.22 3.44 -1.97; Cu -1.22 3.44 -1.97"}, "end of the exchange": {"energy_over_the_lowest_site_eV": -0.004, "nearest_neighbours_A": "1 Cu at 2.43, 1 Cu at 2.45, 2 Cu at 2.47, 1 Cu at 2.49, 1 Cu at 2.58, 1 Cu at 2.64, 1 Cu at 2.72", "height_over_the_clean_slab's_outermost_atom_A": 0.21, "most_displaced_atom_of_the_slab": "Cu, by 2.44 Å, with its neighbours 1 Cu at 2.39, 1 Cu at 2.41, 1 Cu at 2.42, 1 Al at 2.43, 1 Cu at 2.45 Å", "place": "in the place of the atom that it pushed out", "adatom's_Bader_charge_e": 1.48, "adatom's_Hirshfeld_moment_muB": 0.0, "change_in_the_work_function_eV": 0.04, "atoms_around_the_adatom_A": "Al 0.00 0.00 0.00; Cu -1.29 -1.83 0.95; Cu 2.44 -0.09 -0.18; Cu 1.22 1.62 -1.41; Cu -2.46 -0.04 -0.14; Cu -1.24 1.63 -1.43; Cu 1.21 -1.82 -1.38; Cu -1.24 -1.84 -1.44; Cu -0.01 -0.12 -2.72; Cu -0.01 3.33 -0.21; Cu -0.02 -3.60 -0.16; Cu 2.43 -0.12 -2.73; Cu -2.45 -0.11 -2.72; Cu 2.44 3.34 -0.21; Cu -2.46 3.34 -0.21"}, "other site 1": {"energy_over_the_lowest_site_eV": 0.01, "nearest_neighbours_A": "1 Cu at 2.35, 1 Cu at 2.45, 2 Cu at 2.47, 1 Cu at 2.63, 1 Cu at 2.64", "height_over_the_clean_slab's_outermost_atom_A": 0.81, "most_displaced_atom_of_the_slab": "Cu, by 1.39 Å, with its neighbours 1 Al at 2.35, 2 Cu at 2.41, 1 Cu at 2.45, 2 Cu at 2.61 Å", "adatom's_Bader_charge_e": 1.23, "adatom's_Hirshfeld_moment_muB": 0.0, "change_in_the_work_function_eV": 0.11, "atoms_around_the_adatom_A": "Al 0.00 0.00 0.00; Cu 0.00 2.35 -0.06; Cu 0.00 -2.32 -0.78; Cu 1.22 -0.56 -2.08; Cu -1.22 -0.56 -2.07; Cu 2.24 1.19 -0.71; Cu -2.24 1.19 -0.71; Cu 2.43 -2.23 -0.78; Cu -2.43 -2.23 -0.78; Cu 0.00 1.18 -3.32; Cu 1.21 2.93 -2.06; Cu -1.21 2.93 -2.06; Cu 0.00 -2.29 -3.36; Cu 3.65 -0.49 -1.98; Cu -3.65 -0.49 -1.98"}}, "in_the_other_searches": {"RPBE": {"lowest site": {"place": "a hollow of the trough", "nearest_neighbours_A": "4 Cu at 2.51, 1 Cu at 2.52", "size_of_the_adatom's_moment_muB": 0.0}, "saddle of the easiest hop": {"place": "a long bridge, in the trough", "nearest_neighbours_A": "2 Cu at 2.36, 2 Cu at 2.63", "size_of_the_adatom's_moment_muB": 0.0}}}, "clean_surface": {"work_function_eV": {"r²SCAN+rVV10": 4.35, "PBEsol": 4.4, "RPBE": 4.12}, "top_layer's_d_band_centre_from_the_Fermi_level_eV": {"r²SCAN+rVV10": {"Cu": -2.53}}}, "free_atom": {"moment_muB": {"r²SCAN+rVV10": 1.0, "PBEsol": 1.0, "RPBE": 1.0}}, "notes_on_the_results": {"doubts": ["The search met a structure in which the atom has gone beneath the surface, or displaced or reacted with its atoms, and which is 0.06 eV lower in RPBE. So any barriers are those of a metastable adatom, and the barrier to that structure, which wasn't calculated, may be lower."]}, "run_times": ["r²SCAN+rVV10 relaxation of a bulk metal in the DFT code (1 atoms): 8 s on 8 vCPUs (AMD EPYC).", "r²SCAN+rVV10 relaxation of a clean slab (84 atoms): 511 s on 16 vCPUs (AMD EPYC).", "search for sites and paths on the learned potential PET-MAD-S v1.6.0 (85 atoms): 427 s on 8 vCPUs (AMD EPYC).", "r²SCAN+rVV10 single points that steer the search in the DFT code, 2 runs (85 atoms): 15 s each on one H100.", "search for sites and paths on the learned potential PET-OMAD-S v1.0.0, corrected to the DFT points so far, 6 runs (85 atoms): 142 to 265 s each on 8 vCPUs (AMD EPYC).", "r²SCAN+rVV10 points that settle a minimum, and its search for lower states, in the DFT code, 3 runs (85 atoms): 36 to 41 s each on one H100.", "r²SCAN+rVV10 points that settle a saddle, and its search for lower states, in the DFT code, 3 runs (85 atoms): 37 to 45 s each on one H100.", "r²SCAN+rVV10 single point of a clean slab, with the search for lower states, in the DFT code (84 atoms): 800 s on 16 vCPUs (AMD EPYC).", "r²SCAN+rVV10 states of a free atom in the DFT code (1 atoms): 222 s on 8 vCPUs (AMD EPYC).", "r²SCAN+rVV10 single points for the adatom's vibrations in the DFT code, 2 runs (85 atoms): 21 s each on one H100.", "PBEsol relaxation of a bulk metal in the DFT code (1 atoms): 7 s on 8 vCPUs (AMD EPYC).", "PBEsol relaxation of a clean slab, 2 runs (84 atoms): 38 to 407 s each on 16 vCPUs (Intel Xeon).", "PBEsol single point of a clean slab, with the search for lower states, in the DFT code (84 atoms): 238 s on 16 vCPUs (AMD EPYC).", "PBEsol states of a free atom in the DFT code (1 atoms): 65 s on 8 vCPUs (AMD EPYC).", "PBEsol points that settle a minimum, and its search for lower states, in the DFT code, 2 runs (85 atoms): 34 to 36 s each on one H100.", "PBEsol points that settle a saddle, and its search for lower states, in the DFT code, 3 runs (85 atoms): 25 to 37 s each on one H100.", "RPBE relaxation of a bulk metal in the DFT code (1 atoms): 6 s on 8 vCPUs (AMD EPYC).", "RPBE relaxation of a clean slab, 2 runs (84 atoms): 22 to 521 s each on 16 vCPUs (AMD EPYC, Intel Xeon).", "RPBE single point of a clean slab, with the search for lower states, in the DFT code (84 atoms): 299 s on 16 vCPUs (AMD EPYC).", "RPBE states of a free atom in the DFT code (1 atoms): 41 s on 8 vCPUs (AMD EPYC).", "RPBE points that settle a minimum, and its search for lower states, in the DFT code, 3 runs (85 atoms): 27 to 35 s each on one H100.", "RPBE points that settle a saddle, and its search for lower states, in the DFT code, 4 runs (85 atoms): 29 to 52 s each on one H100.", "RPBE single points that steer the search in the DFT code (85 atoms): 13 s on one H100."]}